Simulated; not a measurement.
{"formula": "PdPt2B", "space_group": "Pnma", "property": "plasma frequency and Fermi velocity", "method": {"name": "r²SCAN", "program": "The DFT code and BoltzTraP2 26.3.1", "known_error": "In our tests on 28 metals, its plasma frequencies missed the measured ones by 13% in the median and were mostly too high, most of all in the magnets Fe and FeSn, at 1.7 and 2.6 times the measured."}, "notes": ["BoltzTraP2 interpolated the bands from 1116 irreducible k-points. The sums over the Fermi surface are at 300 K, without spin–orbit coupling. The plasma frequency is Drude's, unscreened. All electrons are taken to have one mean free path λ, which isn't calculated. Correlations that make electrons heavier are left out."], "structure": {"cell": {"a": 5.565, "b": 7.898, "c": 4.802}, "sites": [["Pd", "4c", 0.0329, 0.25, 0.1826], ["Pt", "8d", 0.1812, 0.0715, 0.6929], ["B", "4c", 0.4001, 0.25, 0.9048]], "relaxed_in": "r²SCAN", "starting_structure": "a calculated one from the Open Quantum Materials Database"}, "values": {"plasma_frequency_eV": 4.48, "rms_fermi_velocity_1e5_m_per_s": 5.03, "resistivity_times_mean_free_path_1e-16_ohm_m2": 13.0, "lowest_plasma_frequency_eV": 3.41, "highest_plasma_frequency_eV": 5.21, "resistivity_times_mean_free_path_along_best_axis_1e-16_ohm_m2": 9.58, "resistivity_times_mean_free_path_along_worst_axis_1e-16_ohm_m2": 21.6}, "ground_state": {"method": "r²SCAN", "program": "dft", "energy_above_hull_meV_per_atom": 5, "magnetic_order": "none"}, "notes_on_the_results": {"notes": ["The plasma frequency is 5.21 eV along b, 4.62 along c and 3.41 along a, with a root mean square of 4.48. On their own k-mesh, these sums have 0.40 states per eV and atom at the Fermi level.", "The resistivity times λ is 9.58 × 10⁻¹⁶ Ω m² along b, 12.6 along c and 21.6 along a, with a harmonic mean of 13.0."]}, "run_times": {"this_property": ["r²SCAN single point with band energies, 8 runs (16 atoms, 224 k-points): from 18 s (bands at 72 k-points) to 61 s (bands at 175 k-points) on 16 vCPUs, summing to 4.8 min.", "BoltzTraP2, band interpolation and Boltzmann transport, 4 runs (16 atoms, 8 bands): from 4 s (72 irreducible k-points) to 8 s (1,116 irreducible k-points) on 4 vCPUs (Intel Xeon), summing to 24 s.", "Together these used 78 vCPU-minutes."]}}